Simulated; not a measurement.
{"film": "amorphous GeSe", "guest": "Au", "charge": "+1", "method": "Plane-wave PAW DFT in our DFT code, at Γ, in fixed periodic cells with one added atom of the guest. Many starts were proposed by a learned potential, and r²SCAN found every structure here, with a cutoff of 330 eV, coarse grids and a held total spin. Energies are single points at those structures, with a free spin and the program's search for lower electronic states, in r²SCAN, r²SCAN+rVV10 and PBEsol at 570 eV, and in HSE06 and DD-PBE0 at 510 eV. (The cutoffs are smooth, and the program's warnings quote their upper ends, 10% higher.) Another method may prefer another site, spin or path than r²SCAN's. DD-PBE0 is PBE0 with 1/ε∞ of exact exchange, here 0.11. A full shell with a wide gap was tested for a magnetic state only in r²SCAN. There is no spin–orbit coupling, and no thermal or zero-point term. A cell's highest filled and lowest empty Kohn–Sham levels are given where they lie at the guest, shifted for its images, which can put them outside the gap.", "cells": "The film is modelled by 6 periodic cells, with no surface, which were chosen from 10 for a low energy and a wide gap. First a learned NEP potential quenched them from the melt at a median rate of about 0.5 K/ps under 0.3 GPa, and the learned PET-MAD-S 1.6 annealed those. r²SCAN, in an earlier build of our DFT code, then aged each by keeping whichever of over 100 local disturbances lowered it, and r²SCAN+rVV10 relaxed it to zero stress. This record uses 2 of them.", "check_against_measurements": "This film and charge haven't been checked. In the method's main check, which it missed, singly charged ions' barriers in SiO₂ and As₂Se₃ were about a quarter too low. Six looser comparisons were from 56% too low to 31% too high, and four disputed or doubtful measurements were missed by factors of 2 to 9.", "known_errors": "Cells' barriers scatter by a median 21% of their mean. A missed chain leaves a barrier too high, and a missed site too low. Searched twice as hard from another seed, 11 barriers under 2.8 eV moved by a mean of 7% (37% at worst). Higher ones are usually too high: 11 moved by a mean of 12% (39% at worst), mostly downwards. The RPA, at r²SCAN's structures, differed from 113 full shells' barriers by a mean of 4%, and VASP's r²SCAN from 14 barriers by 1%. In cells four times as large, 9 barriers at charge +1 moved by a mean of 1.4%, and 3 other saddles weren't found again. Real films have rarer and deeper traps, and other defects, than a few small cells do.", "film_alone": {"atoms_in_a_cell": {"Ge": 52, "Se": 52}, "density_g_per_cm3": 4.72, "r²SCAN_permittivity_at_Γ_as_a_median_of_three_cells": {"static": 15.19, "optical": 8.98}, "gap_at_Γ_eV": {"r²SCAN": 0.98, "r²SCAN+rVV10": 0.97, "PBEsol": 0.78, "HSE06": 1.33, "DD-PBE0": 1.3}}, "definitions": "A cell's barrier is the highest top on the lowest chain of hops found that takes the guest from its lowest site to a site at least 10 Å away, and counts from the lowest site. The search, in r²SCAN, pulled the guest from the low sites in many directions, ran elastic bands between some of them, converged the saddles that mattered, and relaxed to both sides of each. The other methods were run only at the first site and r²SCAN's one or two highest tops, so they can miss their own highest. It's that atom's own barrier, with no field and no other defect. The charge is the whole cell's, and the barrier has no correction for its images. The film's strain energy is that of its atoms as they stand, with the guest taken away, over the untouched film. Its lasting change compares the last site with the first, each emptied and relaxed. Two of the film's atoms count as bonded up to 0.33 Å over their covalent radii's sum, unless both are Si, Ge, B or P and they share two or more N, O or C neighbours. A bond is listed as broken or made only if their distance also changes by over 0.5 Å, and a metal's contacts with metals, Si or Ge aren't listed.", "this_charge's_mean_energy_over_the_stablest_at_mid-gap_eV": {"r²SCAN": 0.06, "HSE06": 0.03}, "mean_barrier_eV": {"r²SCAN": 1.08, "r²SCAN+rVV10": 1.07, "PBEsol": 1.1, "HSE06": 0.97, "DD-PBE0": 0.99}, "methods_spread_percent_of_r²SCAN's": 12, "methods_agree_on_the_cells'_order": true, "rates": {"about": "log₁₀ of the rate a second of such a move, from each method's mean barrier, with an assumed prefactor of 10¹³ a second, no field, and the film and the charge unchanged. An error of 0.2 eV is 1.5 powers of ten at 400 °C.", "100 °C": {"r²SCAN": -1.6, "r²SCAN+rVV10": -1.5, "PBEsol": -1.9, "HSE06": -0.1, "DD-PBE0": -0.4, "r²SCAN's_slowest_and_fastest_cells": [-1.7, -1.5]}, "400 °C": {"r²SCAN": 4.9, "r²SCAN+rVV10": 5.0, "PBEsol": 4.8, "HSE06": 5.7, "DD-PBE0": 5.6, "r²SCAN's_slowest_and_fastest_cells": [4.9, 5.0]}}, "by_cell": {"cell 1": {"search": "175 pulls and 6 bands met 89 sites and 26 converged saddles, in 8,259 force calls, of which the last 4,111 gained little or nothing.", "barrier_eV": {"r²SCAN": 1.07, "r²SCAN+rVV10": 1.04, "PBEsol": 1.02, "HSE06": 0.96, "DD-PBE0": 0.93}, "r²SCAN": {"lowest_site": {"film's_bonds_changed": {"broken": {"Ge–Ge": 1}, "made": {"Ge–Se": 1}}, "neighbours_Å": "Ge 2.43, Ge 2.43, Ge 2.60, Se 3.13", "guest's_Bader_charge_e": -0.41, "cell's_moment_μB": 0, "film's_strain_energy_eV": 0.91, "atoms_within_3.6_Å_of_the_guest_xyz": "Ge -0.52 -1.98 -1.31; Ge 0.96 0.55 2.16; Ge 0.69 1.84 -1.71; Se 2.83 0.40 -1.26; Ge -2.73 1.70 0.47"}, "highest_top": {"distance_from_the_lowest_site_Å": 10.5, "film's_bonds_changed_since_then": {"broken": {"Ge–Se": 2}, "made": {"Ge–Ge": 1, "Ge–Se": 1}}, "neighbours_Å": "Se 2.44, Se 2.60, Se 2.79, Ge 3.06", "guest's_Bader_charge_e": 0.06, "cell's_moment_μB": 0, "film's_strain_energy_eV": 0.36, "atoms_within_3.6_Å_of_the_guest_xyz": "Se -1.04 -0.43 2.17; Se -0.82 1.03 -2.24; Se 2.45 1.24 -0.46; Ge -2.69 1.12 0.95; Ge 1.08 2.54 -1.97; Ge -0.10 1.64 3.08; Se -2.23 -2.30 -1.54"}, "hops": [{"top_eV": 1.02, "neighbours_at_the_top_Å": "Ge 2.39, Ge 2.55, Se 2.79, Ge 3.07", "next_site_eV": 0.61, "neighbours_there_Å": "Ge 2.38, Se 2.49, Ge 2.92, Se 3.15", "guest_moves_Å": 2.3, "film's_largest_move_Å": 0.8}, {"top_eV": 0.78, "neighbours_at_the_top_Å": "Se 2.52, Se 2.56, Ge 2.61, Ge 2.87, Ge 3.12", "next_site_eV": 0.27, "neighbours_there_Å": "Se 2.47, Ge 2.49, Se 2.52, Se 3.14", "guest_moves_Å": 2.4, "film's_largest_move_Å": 0.5, "lesser_sites_passed": 1}, {"top_eV": 0.55, "neighbours_at_the_top_Å": "Se 2.46, Ge 2.47, Se 2.58, Se 2.88", "next_site_eV": 0.38, "neighbours_there_Å": "Se 2.41, Se 2.42, Ge 2.76", "guest_moves_Å": 1.8, "film's_largest_move_Å": 1.1}, {"top_eV": 0.78, "neighbours_at_the_top_Å": "Ge 2.46, Ge 2.74, Se 2.76, Se 2.79, Se 2.98", "next_site_eV": 0.46, "neighbours_there_Å": "Ge 2.40, Se 2.55, Se 2.75, Se 2.93, Se 3.15", "guest_moves_Å": 4.1, "film's_largest_move_Å": 0.8, "lesser_sites_passed": 1}, {"top_eV": 0.93, "neighbours_at_the_top_Å": "Se 2.54, Se 2.56, Ge 2.79, Ge 2.97", "next_site_eV": 0.38, "neighbours_there_Å": "Ge 2.39, Se 2.46, Ge 2.97", "guest_moves_Å": 4.4, "film's_largest_move_Å": 1.0, "lesser_sites_passed": 2}, {"top_eV": 1.07, "neighbours_at_the_top_Å": "Se 2.44, Se 2.60, Se 2.79, Ge 3.06", "next_site_eV": 0.93, "neighbours_there_Å": "Se 2.45, Se 2.46, Ge 2.71, Se 2.96", "guest_moves_Å": 5.8, "film's_largest_move_Å": 1.0, "lesser_sites_passed": 2}], "film's_bonds_changed_at_the_end": {"broken": {"Ge–Se": 2}, "made": {"Ge–Ge": 1, "Ge–Se": 1}}, "lasting_change_in_the_film_eV": 0.0}}, "cell 2": {"search": "222 pulls and 12 bands met 114 sites and 20 converged saddles, in 9,391 force calls, of which the last 3,812 gained little or nothing.", "barrier_eV": {"r²SCAN": 1.09, "r²SCAN+rVV10": 1.11, "PBEsol": 1.17, "HSE06": 0.98, "DD-PBE0": 1.05}, "r²SCAN": {"lowest_site": {"film's_bonds_changed": {"broken": {"Ge–Se": 1}, "made": {"Ge–Se": 1}}, "neighbours_Å": "Ge 2.42, Ge 2.56, Se 2.58, Se 2.71, Ge 3.11, Se 3.15", "guest's_Bader_charge_e": -0.22, "cell's_moment_μB": 0, "film's_strain_energy_eV": 1.09, "atoms_within_3.6_Å_of_the_guest_xyz": "Ge -0.09 1.65 -1.76; Ge 1.46 -0.99 -1.86; Se 0.02 -1.57 2.05; Se -1.42 1.77 1.49; Ge 2.46 1.50 1.18; Se -2.42 -1.52 -1.33"}, "highest_top": {"distance_from_the_lowest_site_Å": 7.3, "film's_bonds_changed_since_then": {"broken": {"Ge–Se": 1}, "made": {"Ge–Se": 1}}, "neighbours_Å": "Se 2.45, Se 2.53, Se 2.63, Se 3.07", "guest's_Bader_charge_e": 0.1, "cell's_moment_μB": 0, "film's_strain_energy_eV": 0.55, "atoms_within_3.6_Å_of_the_guest_xyz": "Se -1.98 1.44 -0.12; Se 1.83 -0.89 -1.50; Se 1.12 -1.20 2.05; Se -2.43 -1.88 -0.06; Se 2.25 2.04 1.01"}, "hops": [{"top_eV": 0.96, "neighbours_at_the_top_Å": "Se 2.52, Ge 2.52, Ge 2.55, Se 2.71, Se 2.88", "next_site_eV": 0.68, "neighbours_there_Å": "Ge 2.43, Ge 2.48, Se 2.54, Se 2.56, Se 2.94", "guest_moves_Å": 1.9, "film's_largest_move_Å": 1.0}, {"top_eV": 1.07, "neighbours_at_the_top_Å": "Ge 2.50, Se 2.56, Se 2.68, Ge 2.70, Ge 2.76", "next_site_eV": 0.33, "neighbours_there_Å": "Ge 2.36, Se 2.45, Se 3.13", "guest_moves_Å": 4.4, "film's_largest_move_Å": 1.2, "lesser_sites_passed": 2}, {"top_eV": 1.06, "neighbours_at_the_top_Å": "Se 2.43, Se 2.50, Se 2.83, Ge 3.05", "next_site_eV": 0.78, "neighbours_there_Å": "Se 2.47, Se 2.48, Se 2.88, Se 3.09", "guest_moves_Å": 5.0, "film's_largest_move_Å": 0.6, "lesser_sites_passed": 2}, {"top_eV": 1.09, "neighbours_at_the_top_Å": "Se 2.45, Se 2.53, Se 2.63, Se 3.07", "next_site_eV": 0.65, "neighbours_there_Å": "Se 2.41, Se 2.41, Ge 2.98, Se 2.98", "guest_moves_Å": 2.2, "film's_largest_move_Å": 0.8, "lesser_sites_passed": 1}, {"top_eV": 1.08, "neighbours_at_the_top_Å": "Ge 2.41, Se 2.53", "next_site_eV": 0.41, "neighbours_there_Å": "Se 2.57, Se 2.59, Ge 2.61, Ge 2.62, Se 2.97", "guest_moves_Å": 4.3, "film's_largest_move_Å": 0.6, "lesser_sites_passed": 1}], "film's_bonds_changed_at_the_end": {"broken": {"Ge–Se": 1}, "made": {"Ge–Se": 1}}, "lasting_change_in_the_film_eV": 0.0}}}, "run_times": ["further relaxations at one charge, in r²SCAN at the searches' cutoff, in our DFT code, 2 runs (105 atoms): 128 to 131 s each on one H100.", "a stretch of the search for hops, in r²SCAN at the searches' cutoff, in our DFT code, 2 runs (105 atoms): 1,112 to 1,257 s each on one H100.", "single points in r²SCAN, with the search for lower states, in our DFT code, 6 runs (104 to 105 atoms): 497 to 1,638 s each on 8 vCPUs (AMD EPYC 9755).", "single points in r²SCAN, then r²SCAN+rVV10, then PBEsol, with the search for lower states, in our DFT code, 6 runs (105 atoms): 583 to 927 s each on 8 vCPUs (AMD EPYC 9755).", "single points in HSE06, then DD-PBE0, with the search for lower states, in our DFT code, 6 runs (105 atoms): 48 to 62 s each on one H100.", "relaxations of the film with the guest taken out, in r²SCAN at the searches' cutoff, in our DFT code, 2 runs (104 atoms): 515 to 786 s each on 4 vCPUs (AMD EPYC 9755)."]}